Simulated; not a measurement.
{"formula": "Rb2Sb2Se3S", "space_group": "P1", "property": "point defect", "of": {"defect": "Sn on Sb's site", "site": ["Sb", "1a", 0.7319, 0.2567, 0.4662]}, "method": {"name": "HSE06 supercell at one k-point, with the atoms held where r²SCAN+rVV10 left them after a search in PBEsol, and corrected for its size", "program": "VASP 6.6.1, with our DFT code for the band gap and the permittivities, and pydefect 0.10.1 for the correction", "known_error": "Twenty donors' levels were 0.13 eV from measured ones on average, but the eight deeper than 0.1 eV were 0.3 off and the worst 1.2; it binds localised holes less deeply than our study in r²SCAN, by up to 2 eV in the widest gaps."}, "notes": ["Charges from +1 to −1 were calculated, in a supercell of 48 atoms whose images lie 12.6 Å apart. There, at one mean-value k-point, away from Γ, VASP relaxed eleven defect structures with PBEsol, and then, with r²SCAN+rVV10, the best at each charge that the defect held. A relaxation stops, often at its first step in the second functional, once it is predicted to gain under 4 meV more in the first or 8 meV in the second, and that gain is counted. One that runs out of steps may have up to 50 meV left. The size correction (after Kumagai and Oba) uses a static permittivity of 5 to 32 by axis. Of two sites it is on the one that is lowest at a charge of −1, by 0.03 eV in PBEsol. Its other charges were started only there, and on another site its levels may differ.", "Only the nearest neighbours are listed, so longer bonds may be left out.", "The remaining notes are on the crystal's structure and ground state.", "The gap in r²SCAN+rVV10 is typically 20 to 30% too narrow, by our tests."], "caution": "Some of these results are doubtful; see the notes after them.", "values": {"host_band_gap_eV": 2.14, "stable_charges": [1, -1], "further_charges_may_be_stable": true, "transition_levels": [{"charges": "+1/-1", "above_valence_band_eV": 0.94, "below_conduction_band_eV": 1.2}]}, "structure": {"cell": {"a": 6.63, "b": 6.794, "c": 7.117, "alpha": 113.72, "beta": 106.92, "gamma": 93.58}, "sites": [["Rb", "1a", 0, 0, 0], ["Rb", "1a", 0.3137, 0.7146, 0.4805], ["Sb", "1a", 0.5668, 0.44, 0.9929], ["Sb", "1a", 0.7319, 0.2567, 0.4662], ["Se", "1a", 0.3674, 0.2346, 0.5242], ["Se", "1a", 0.8017, 0.6285, 0.4579], ["Se", "1a", 0.9313, 0.4637, 0.9297], ["S", "1a", 0.5105, 0.0928, 0.0101]], "relaxed_in": "r²SCAN+rVV10", "starting_structure": "a calculated one from the Open Quantum Materials Database"}, "ground_state": {"method": "r²SCAN+rVV10", "program": "our DFT code", "energy_above_hull_meV_per_atom": 21, "magnetic_order": "none"}, "notes_on_the_results": {"notes": ["VASP then ran HSE06 on four of the defect's structures and on the perfect cell, with the atoms held. Those are the states that were stable in r²SCAN or might become so, and the hybrid hasn't tested any other charge. The valence-band top is the perfect cell's highest level, moved by r²SCAN's step from its k-point to the true top, and the gap of 2.1 eV is HSE06's by our DFT code. These values leave out spin–orbit coupling, which narrows the ground state's gap by 0.05 eV.", "As the Fermi level rises through the gap, the defect's charge goes from +1 to −1. (+1/−1) lies 0.94 eV above the valence-band top and 1.20 eV below the conduction-band bottom. It takes more than one electron at once, but there the charge 0 lies 0.05 eV higher, so near that a negative U isn't shown.", "Counting from the valence-band top, the study from r²SCAN+rVV10's energies, in the same gap, has (+1/0) unsettled at 0.63 eV; (0/−1) at 1.05 eV. That study's energy at a charge of 0 isn't plain r²SCAN's, whose self-interaction tends to spread a carrier. The trapped hole's energy is taken from its orbital, as calculated in the same structure without that carrier.", "At a charge of −1, it has 3 Se at 2.69 to 2.93 Å and 1 S at 2.94 Å, where Sb had 3 Se at 2.57 to 2.85 Å and 1 S at 2.84 Å. At a charge of +1, it has 1 S at 2.49 Å and 3 Se at 2.50 to 2.60 Å, where Sb had 3 Se at 2.57 to 2.85 Å and 1 S at 2.84 Å, and lies 1.2 Å off the site, and 2 Se atoms have moved 0.7 to 0.9 Å away from the defect's site.", "With self-interaction taken out, the study in r²SCAN traps a hole 1.05 eV from the valence-band top, at a charge of 0. Methods can differ by half an eV or more on such a carrier, even on one structure.", "At a charge of +1 at least one starting structure didn't settle, or rearranged the whole cell, and is left out."]}, "run_times": {"this_property": ["Our DFT code, r²SCAN single point (8 atoms, 36 k-points): 9 s on 4 vCPUs (Intel Xeon).", "Our DFT code, r²SCAN single point (8 atoms, 150 k-points): 10 s on 16 vCPUs (Intel Xeon).", "Our DFT code, r²SCAN single point with band energies (8 atoms, 36 k-points, bands at 155 k-points): 17 s on 16 vCPUs (Intel Xeon).", "Our DFT code, r²SCAN single point with band energies, 4 runs (8 atoms): from 15 s (36 k-points, bands at 15 k-points) to 26 s (36 k-points, bands at 80 k-points) on 4 vCPUs (Intel Xeon), summing to 81 s.", "Our DFT code, HSE06 single point with band energies (8 atoms, 48 k-points, bands at 3 k-points): 3.4 min on 16 vCPUs (Intel Xeon).", "Our DFT code, r²SCAN DFPT Γ-point phonons, permittivity and Born charges with their ground state (8 atoms, 4×4×4 k-mesh, further k-points of its own for the field's response): 54 s on 16 vCPUs (AMD EPYC).", "pydefect, finite-size charge corrections, 19 runs: 1 to 2 s each on 4 vCPUs, summing to 33 s.", "Its runs, timed or not, include those on the perfect crystal, and the semilocal search for the defect's structures."]}}